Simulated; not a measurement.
{"material": "amorphous SiO₂/largely crystalline HfO₂ with an oxide layer of 50% Ca and 50% Ce, at 10.9×10¹⁴ cations/cm²", "family": "thinner and thicker dipole layers between amorphous silica and largely crystalline hafnia", "design": {"dopant": "Ca", "codopant": "Ce", "share": 50, "cations": 12}, "added_cations_1e14_per_cm2": {"Ca": 5.44, "Ce": 5.44}, "method": "Learned potentials made this structure. NEP89 quenched the two films, and PET-MAD relaxed them, and then, with every mass set to 25 u, melted the middle of the stack at 5000 K, held it at 3200 K for 4.5 ps, cooled it to 1400 K in 9 ps and then to 100 K, and relaxed it. r²SCAN at 500 eV (PAW, Γ point, dipole correction) then relaxed it for up to 12 steps, towards 0.12 eV/Å. Atoms tagged 0 stayed where the potentials put them, and those tagged 2 moved as one body. The undoped stacks' and crystalline oxides' values were calculated beforehand in the DFT code, with the same PAW files. A threshold shift is the vacuum step of a blank, which is the same stack with a layer of HfO₂, less this stack's. The blank's layer has as many cations as this one. What HSE06 adds to the blank is taken from a blank with eight. No cell was tested for whether bonds still join the silica to the hafnia.", "check_against_measurements": "At this dose the method failed its check. With La, Al and Y, mean shifts from the blank were 0.37 V off, where predicting no shift gives 0.29, though the three came out in the measured order. From the stack with no layer, which wasn't the check's zero, they were 0.20 V off. The measured values were interpolated or scaled from other doses, and the other elements and quantities are unchecked at this one. No measured shift was compared for Ca. No measured shift was compared for Ce.", "limits": "There is no silicon channel, gate metal or fixed charge, and the layer was put at the interface by hand. The potentials have no explicit long-range electrostatics. PET-MAD's energies favour large dipoles more than r²SCAN's do, so it probably exaggerates differences between layers. The slab's free faces can set its gap. The melt's height is fixed by an assumed volume for each oxide, which the added thickness mostly repeats.", "note": "This is one small glass. Its step scatters from glass to glass by 0.6 to 1.2 V, depending on the layer, so only the mean of many is a prediction. A state's shares are as the DFT code divides it among the atoms, and another division would give other shares.", "zero_of_the_shifts": "The blank only adds HfO₂ to HfO₂, which should shift nothing, yet its vacuum step lies 0.41 ± 0.05 V from that of the stack with no layer, for an unknown cause. So the zero of these shifts is unsure by about that much, and those from the blank were mostly more negative than the measured ones.", "threshold_shift_of_all_cells_V": {"mean": -0.842, "standard_error": 0.06, "cells": 122, "mean_from_the_stack_with_no_layer": -0.416}, "r2SCAN": {"vacuum_step_hafnia_less_silica_eV": -0.298, "slab_gap_eV": 1.532, "highest_filled_state_shares": {"O": 0.94, "Si": 0.0, "Hf": 0.03, "Ce": 0.02, "Ca": 0.01}, "lowest_empty_state_shares": {"O": 0.03, "Si": 0.0, "Hf": 0.0, "Ce": 0.97, "Ca": 0.0}, "threshold_shift_V": -1.685, "largest_force_left_eV_per_angstrom": 1.023, "dopants": {"Ca": {"effective_coordination_number": 4.81, "oxygen_bond_angstrom": 2.327, "share_of_its_oxygens_on_Si": 0.45, "share_of_its_oxygens_on_Hf": 0.62}, "Ce": {"effective_coordination_number": 5.46, "oxygen_bond_angstrom": 2.242, "share_of_its_oxygens_on_Si": 0.43, "share_of_its_oxygens_on_Hf": 0.57}}, "Si_O_Si_bridges": 39, "oxygens_on_one_Si": 18, "O_O_bonds": 0}, "structure_from_the_learned_potentials": {"cell_angstrom": [10.5, 10.5, 30.0], "elements": "O Si O O O O O O O O O O O Si Si Si O O Si Si O O O O Si Si O Si Si O Si O Si O O O O Si O Si Si O O O Si O O O O O Si O O O O O O O Si O Si O Si O O Si Si Si Si O O O Hf O O Hf Hf O O O O O O O O O O O O Hf O O O Hf O Hf O O O O O O Hf O Hf O O Hf Hf Hf O O Hf O O O Hf Hf O O O O Hf O Hf Hf O Hf O Hf O Hf O O Hf Hf O O O Hf O O O Hf O Ce Ca O O O Ca O O Ce O O O Ce Ca Ce O O Ce Ca O O O Ca O Ca O Ce O O", "tags": "011001110001000011001101111100011001001110000010100101100001111000110011111211222221112122211112112122211122112122221122112121221122211222111212111111111111111111111111111111", "positions_angstrom": [[9.02, 7.674, 5.897], [1.572, 6.646, 11.529], [2.938, 7.342, 10.744], [6.569, 7.898, 8.506], [5.704, 0.952, 7.548], [2.477, 0.233, 16.867], [9.887, 4.403, 12.532], [2.537, 1.509, 9.789], [7.184, 9.766, 5.959], [5.627, 4.313, 5.33], [6.888, 3.154, 7.215], [0.936, 2.616, 11.476], [9.786, 10.264, 5.856], [10.114, 6.482, 6.235], [3.222, 9.884, 6.177], [6.782, 3.162, 5.587], [0.595, 7.279, 10.351], [2.461, 0.616, 12.382], [4.653, 4.762, 6.596], [9.652, 3.538, 5.871], [5.879, 6.283, 10.347], [1.868, 9.467, 9.585], [3.261, 10.345, 7.729], [5.726, 2.712, 9.59], [9.655, 6.288, 16.302], [1.9, 7.861, 9.528], [2.346, 9.352, 14.4], [5.625, 8.486, 17.681], [9.175, 4.836, 8.493], [6.327, 1.685, 5.096], [5.993, 0.391, 6.024], [7.381, 10.119, 10.051], [1.404, 10.073, 17.872], [0.166, 2.249, 5.73], [3.303, 5.57, 6.172], [1.668, 7.152, 13.008], [5.41, 5.811, 7.562], [2.508, 6.942, 6.589], [5.955, 8.654, 11.708], [5.321, 2.36, 11.127], [7.765, 8.765, 9.239], [2.224, 7.022, 8.181], [3.272, 8.268, 6.096], [9.987, 6.098, 7.827], [8.67, 9.215, 6.387], [1.891, 0.118, 5.555], [8.093, 7.732, 10.51], [4.352, 3.371, 7.433], [5.388, 0.736, 11.256], [10.084, 5.055, 5.424], [0.534, 0.724, 6.259], [9.911, 4.325, 9.861], [1.067, 7.062, 5.877], [0.858, 1.324, 14.695], [6.12, 3.254, 12.149], [8.748, 9.251, 8.009], [8.274, 3.358, 5.015], [9.363, 3.619, 7.454], [5.638, 2.512, 8.021], [3.748, 2.821, 11.417], [6.624, 10.195, 11.517], [7.029, 6.395, 12.764], [0.254, 4.108, 11.23], [4.597, 10.316, 5.456], [0.81, 0.624, 7.888], [6.348, 6.304, 8.762], [2.405, 1.867, 11.389], [6.787, 7.204, 11.414], [2.168, 0.381, 8.778], [7.698, 5.417, 8.757], [7.504, 0.157, 12.764], [1.622, 5.04, 11.306], [7.519, 5.491, 18.235], [3.082, 3.933, 16.48], [4.939, 8.484, 19.204], [1.922, 0.867, 24.552], [1.891, 10.12, 20.777], [9.339, 1.716, 20.644], [3.671, 7.266, 24.984], [3.671, 10.073, 24.925], [7.17, 10.075, 24.932], [7.173, 2.016, 24.983], [3.672, 4.824, 24.93], [6.388, 1.007, 20.304], [4.394, 1.66, 15.633], [3.774, 3.429, 21.28], [8.912, 4.87, 22.976], [9.006, 8.938, 19.34], [8.92, 7.591, 23.168], [8.921, 0.869, 24.555], [5.42, 10.118, 22.971], [6.206, 9.947, 17.349], [3.789, 6.019, 20.675], [5.205, 9.94, 20.809], [6.732, 8.694, 15.037], [1.922, 6.118, 24.557], [0.336, 3.265, 16.721], [4.99, 2.78, 18.341], [8.911, 10.119, 22.97], [4.229, 7.05, 13.902], [7.17, 4.826, 24.938], [5.421, 4.87, 22.975], [5.423, 0.868, 24.556], [2.6, 6.474, 17.71], [5.48, 3.04, 20.217], [3.472, 8.792, 21.298], [3.671, 2.014, 24.982], [0.172, 3.454, 23.456], [1.631, 4.724, 17.42], [2.174, 4.712, 20.878], [1.919, 4.866, 22.974], [8.505, 0.698, 18.279], [3.674, 8.704, 23.454], [1.922, 2.339, 23.165], [5.422, 7.591, 23.171], [1.919, 10.114, 22.969], [3.134, 7.318, 19.383], [8.979, 3.669, 20.642], [0.169, 10.073, 24.922], [0.172, 7.266, 24.982], [1.964, 3.8, 19.128], [0.319, 8.794, 21.272], [0.172, 8.703, 23.452], [1.284, 6.433, 20.09], [7.172, 3.459, 23.459], [9.95, 7.318, 19.964], [7.173, 7.267, 24.985], [3.672, 3.455, 23.456], [0.321, 3.888, 21.36], [8.299, 0.174, 20.202], [0.173, 2.014, 24.981], [8.92, 6.12, 24.56], [5.424, 2.341, 23.17], [6.955, 8.952, 21.25], [5.117, 3.513, 16.35], [5.423, 6.119, 24.56], [8.922, 2.343, 23.168], [0.17, 4.824, 24.928], [8.49, 0.313, 15.632], [2.8, 0.854, 14.645], [3.606, 0.693, 20.344], [1.922, 7.588, 23.167], [7.155, 3.402, 21.393], [7.171, 8.708, 23.456], [9.171, 2.754, 14.509], [0.695, 3.461, 14.401], [6.08, 6.324, 21.2], [8.461, 5.17, 16.24], [2.016, 8.964, 18.997], [1.088, 0.63, 19.106], [2.43, 7.494, 15.614], [4.599, 7.872, 16.62], [0.636, 5.793, 15.814], [6.214, 0.321, 15.134], [8.583, 3.765, 18.681], [4.599, 10.345, 13.808], [9.149, 7.614, 15.572], [6.102, 6.726, 15.11], [4.169, 4.56, 12.92], [3.522, 8.775, 12.782], [2.642, 2.997, 13.863], [6.972, 7.517, 17.803], [8.845, 2.369, 16.783], [2.961, 1.889, 18.35], [5.571, 4.576, 14.603], [5.944, 5.234, 17.03], [8.51, 5.988, 20.284], [7.711, 4.178, 13.358], [9.711, 6.558, 17.966], [9.539, 0.505, 13.712], [0.298, 9.288, 17.047], [8.615, 9.191, 17.071], [6.841, 2.416, 16.075], [6.137, 4.851, 19.585]]}, "structure_after_r2SCAN": {"cell_angstrom": [10.5, 10.5, 30.0], "elements": "O Si O O O O O O O O O O O Si Si Si O O Si Si O O O O Si Si O Si Si O Si O Si O O O O Si O Si Si O O O Si O O O O O Si O O O O O O O Si O Si O Si O O Si Si Si Si O O O Hf O O Hf Hf O O O O O O O O O O O O Hf O O O Hf O Hf O O O O O O Hf O Hf O O Hf Hf Hf O O Hf O O O Hf Hf O O O O Hf O Hf Hf O Hf O Hf O Hf O O Hf Hf O O O Hf O O O Hf O Ce Ca O O O Ca O O Ce O O O Ce Ca Ce O O Ce Ca O O O Ca O Ca O Ce O O", "tags": "011001110001000011001101111100011001001110000010100101100001111000110011111211222221112122211112112122211122112122221122112121221122211222111212111111111111111111111111111111", "positions_angstrom": [[9.02, 7.674, 5.897], [1.378, 6.825, 11.564], [2.824, 7.338, 10.794], [6.569, 7.898, 8.506], [5.704, 0.952, 7.548], [2.471, 0.699, 16.695], [9.649, 4.386, 12.448], [2.5, 1.572, 9.726], [7.184, 9.766, 5.959], [5.627, 4.313, 5.33], [6.888, 3.154, 7.215], [0.934, 2.748, 11.426], [9.786, 10.264, 5.856], [10.114, 6.482, 6.235], [3.222, 9.884, 6.177], [6.782, 3.162, 5.587], [0.507, 7.342, 10.258], [2.441, 0.729, 12.283], [4.653, 4.762, 6.596], [9.652, 3.538, 5.871], [5.851, 6.316, 10.337], [1.901, 9.474, 9.598], [3.261, 10.345, 7.729], [5.758, 2.756, 9.584], [9.49, 6.496, 16.022], [1.881, 7.864, 9.517], [2.273, 9.613, 14.342], [5.728, 8.81, 17.704], [9.175, 4.836, 8.493], [6.327, 1.685, 5.096], [5.993, 0.391, 6.024], [7.323, 10.166, 9.988], [1.514, 10.394, 17.71], [0.166, 2.249, 5.73], [3.303, 5.57, 6.172], [1.292, 7.579, 12.939], [5.41, 5.811, 7.562], [2.508, 6.942, 6.589], [5.88, 8.732, 11.644], [5.305, 2.436, 11.116], [7.741, 8.794, 9.23], [2.224, 7.022, 8.181], [3.272, 8.268, 6.096], [9.987, 6.098, 7.827], [8.67, 9.215, 6.387], [1.891, 0.118, 5.555], [8.051, 7.795, 10.533], [4.352, 3.371, 7.433], [5.345, 0.808, 11.23], [10.084, 5.055, 5.424], [0.534, 0.724, 6.259], [9.956, 4.369, 9.82], [1.067, 7.062, 5.877], [0.797, 1.418, 14.492], [6.064, 3.299, 12.192], [8.748, 9.251, 8.009], [8.274, 3.358, 5.015], [9.363, 3.619, 7.454], [5.638, 2.512, 8.021], [3.726, 2.935, 11.312], [6.575, 10.255, 11.455], [6.937, 6.506, 12.774], [0.156, 4.187, 11.247], [4.597, 10.316, 5.456], [0.81, 0.624, 7.888], [6.348, 6.304, 8.762], [2.386, 1.983, 11.311], [6.718, 7.278, 11.406], [2.168, 0.381, 8.778], [7.698, 5.417, 8.757], [7.485, 0.188, 12.69], [1.436, 5.203, 11.559], [7.476, 5.777, 18.082], [3.062, 4.026, 16.476], [5.134, 8.866, 19.234], [1.985, 1.376, 24.368], [2.026, 10.424, 20.628], [9.382, 2.094, 20.425], [3.734, 7.775, 24.8], [3.734, 10.582, 24.741], [7.233, 10.584, 24.748], [7.236, 2.526, 24.799], [3.735, 5.333, 24.746], [6.524, 1.414, 20.154], [4.494, 1.869, 15.481], [3.798, 3.961, 21.088], [8.975, 5.38, 22.792], [9.039, 9.184, 19.187], [8.984, 8.101, 22.985], [8.984, 1.379, 24.371], [5.483, 10.628, 22.787], [6.229, 10.244, 17.211], [3.78, 6.48, 20.131], [5.279, 10.406, 20.674], [6.618, 8.799, 15.074], [1.985, 6.627, 24.373], [0.316, 3.36, 16.574], [5.04, 3.061, 18.272], [8.974, 10.628, 22.787], [4.057, 7.205, 13.723], [7.233, 5.335, 24.754], [5.484, 5.379, 22.792], [5.486, 1.378, 24.372], [2.282, 6.75, 17.105], [5.531, 3.418, 20.138], [3.6, 9.262, 21.205], [3.735, 2.523, 24.798], [0.236, 3.964, 23.273], [1.528, 4.908, 17.171], [2.2, 5.227, 20.645], [1.982, 5.375, 22.79], [8.552, 0.858, 18.158], [3.737, 9.213, 23.27], [1.986, 2.849, 22.981], [5.485, 8.1, 22.987], [1.982, 10.624, 22.786], [3.241, 7.585, 18.604], [9.037, 4.041, 20.434], [0.233, 10.583, 24.738], [0.236, 7.775, 24.798], [1.865, 4.199, 18.972], [0.392, 9.172, 21.06], [0.235, 9.212, 23.269], [1.336, 6.856, 19.64], [7.235, 3.969, 23.276], [9.994, 7.604, 19.811], [7.236, 7.777, 24.801], [3.736, 3.964, 23.272], [0.354, 4.388, 21.174], [8.396, 0.469, 20.147], [0.237, 2.524, 24.798], [8.984, 6.629, 24.376], [5.487, 2.851, 22.987], [7.086, 9.455, 21.115], [5.102, 3.686, 16.296], [5.486, 6.628, 24.377], [8.985, 2.852, 22.985], [0.234, 5.333, 24.744], [8.49, 0.427, 15.513], [2.806, 1.096, 14.586], [3.682, 1.153, 20.233], [1.985, 8.098, 22.983], [7.24, 3.796, 21.222], [7.234, 9.218, 23.273], [9.1, 2.857, 14.484], [0.566, 3.525, 14.246], [5.881, 6.882, 20.932], [8.162, 5.612, 15.876], [2.358, 9.369, 18.745], [1.124, 0.884, 18.965], [1.46, 7.852, 15.268], [4.541, 8.031, 16.924], [0.348, 5.748, 15.511], [6.224, 0.52, 15.015], [8.556, 4.068, 18.445], [4.548, 10.497, 13.772], [9.43, 7.917, 15.327], [5.865, 6.886, 15.076], [4.069, 4.692, 12.829], [3.418, 8.97, 12.738], [2.628, 3.118, 13.798], [7.032, 7.809, 17.759], [8.832, 2.487, 16.736], [2.926, 2.299, 18.336], [5.417, 4.78, 14.538], [5.84, 5.479, 16.944], [8.582, 6.261, 20.066], [7.573, 4.295, 13.506], [9.582, 6.794, 17.674], [9.563, 0.413, 13.602], [0.44, 9.508, 16.929], [8.686, 9.38, 16.986], [6.865, 2.685, 15.924], [6.139, 5.228, 19.482]]}, "run_times": ["melt and quench of 2 cells with the learned potential PET-MAD, 64 runs (174 atoms): 2,897 to 6,172 s each on 4 vCPUs (AMD EPYC, Intel Xeon).", "r²SCAN relaxation, 128 runs (174 atoms): 492 to 6,508 s each on 16 vCPUs (AMD EPYC, Intel Xeon).", "HSE06 single point, 3 runs (174 atoms): 1,021 to 1,399 s each on 16 vCPUs (Intel Xeon)."]}